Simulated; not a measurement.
{"material": "amorphous B₅₈N₂₉C₈H₅ at 2.771 g/cm³", "nominal_atomic_percent": {"B": 58.0, "C": 8.0, "H": 5.0, "N": 29.0}, "how_its_cells_were_made": "Learned potentials (NEPs) cooled 6 melts of about 104 atoms (starting temperature 3800 to 4000 K) at 8.4 to 35 K/ps, at the stated density. Of several coolings of each, the amorphous one of lowest energy was annealed by the learned potential PET-MAD. The amorphous ones were 6 from NEP89. VASP, in r²SCAN+rVV10 without spin, then relaxed each glass's atoms at 0 K. Springs hindered gas molecules from forming while it was hot. The density is an input. So fast a quench leaves far more dangling bonds than a real film has, and the composition may really crystallise or unmix.", "cell": "Number 3 of 6. One cell's values scatter about the glass's.", "atoms_in_the_cell": {"B": 59, "C": 8, "H": 5, "N": 30}, "structure": {"method": "A learned potential's quench, last relaxed in r²SCAN+rVV10 by our DFT code.", "cubic_cell_side_angstrom": 8.856, "positions_angstrom": {"B": [[8.43, 4.89, 0.31], [6.05, 5.12, 4.68], [4.95, 0.37, 4.92], [6.99, 7.62, 5.0], [0.44, 4.04, 2.95], [2.74, 0.66, 6.49], [0.47, 7.16, 1.01], [0.79, 2.17, 5.92], [6.8, 2.55, 5.41], [0.59, 8.56, 5.7], [8.02, 7.1, 3.36], [3.23, 5.78, 7.6], [8.25, 4.25, 6.38], [7.71, 8.85, 8.65], [7.99, 4.2, 1.81], [6.35, 3.75, 2.27], [6.53, 4.8, 7.09], [2.83, 1.93, 8.53], [1.0, 7.85, 3.32], [1.98, 4.12, 6.92], [5.11, 1.9, 0.77], [7.85, 3.14, 3.23], [2.73, 7.48, 5.62], [1.9, 0.41, 1.61], [0.81, 2.47, 0.96], [0.62, 6.72, 7.2], [5.45, 8.13, 1.48], [0.96, 6.56, 4.43], [4.19, 0.37, 2.47], [3.03, 2.59, 2.21], [4.89, 7.05, 3.8], [3.51, 5.47, 5.02], [5.4, 5.24, 0.39], [8.41, 0.85, 4.06], [8.36, 5.12, 4.95], [6.69, 0.5, 2.94], [3.43, 3.18, 4.7], [4.42, 8.84, 8.25], [7.22, 2.52, 8.01], [2.13, 4.26, 5.11], [7.51, 1.13, 1.48], [7.92, 7.41, 7.48], [1.61, 4.76, 1.72], [0.91, 0.43, 8.11], [7.28, 5.67, 1.47], [2.27, 5.69, 3.85], [5.09, 6.9, 6.36], [6.66, 2.44, 0.87], [6.39, 7.51, 8.57], [4.23, 4.8, 2.76], [8.25, 3.2, 0.43], [3.65, 3.78, 8.7], [2.27, 0.98, 4.15], [6.9, 5.76, 8.55], [7.33, 0.77, 6.33], [1.61, 5.77, 8.08], [7.08, 8.23, 1.3], [5.3, 2.6, 3.32], [8.14, 5.59, 7.43]], "C": [[7.9, 7.0, 1.83], [3.29, 0.09, 5.16], [6.45, 3.54, 4.07], [7.98, 1.63, 2.82], [0.93, 4.91, 4.26], [0.31, 7.91, 8.42], [2.1, 2.45, 4.92], [1.55, 1.25, 0.37]], "H": [[5.32, 1.53, 6.61], [0.37, 3.13, 7.77], [4.27, 3.31, 5.56], [2.97, 6.37, 2.02], [2.56, 6.72, 8.25]], "N": [[3.61, 6.42, 6.24], [3.96, 3.28, 3.22], [1.2, 0.75, 6.65], [0.98, 5.55, 0.6], [4.56, 7.71, 2.56], [5.89, 1.27, 5.81], [5.21, 7.78, 7.69], [3.82, 2.62, 0.79], [6.94, 3.38, 6.77], [2.78, 3.25, 7.78], [5.46, 7.73, 5.02], [7.49, 1.14, 7.74], [5.42, 4.85, 1.79], [0.6, 3.42, 6.8], [2.8, 5.44, 2.44], [4.14, 5.12, 8.56], [5.83, 5.54, 6.14], [1.22, 7.21, 5.84], [7.39, 6.13, 4.4], [2.82, 1.06, 2.64], [0.93, 0.18, 4.23], [1.39, 7.98, 1.95], [1.62, 3.27, 1.98], [8.16, 1.71, 5.35], [4.7, 5.59, 4.01], [7.45, 8.46, 3.86], [5.28, 1.05, 3.38], [7.82, 8.19, 6.15], [3.5, 0.88, 7.66], [4.71, 0.42, 0.88]]}}, "density": {"method": "It's an input.", "g_per_cm3": 2.77}, "pressure": {"method": "The static pressure at that density, in r²SCAN+rVV10 by our DFT code.", "known_error": "It was within 1.5 GPa of VASP's in 19 films. It depends on the quench, and isn't a prediction of a deposited film's stress.", "gpa": 2.4}, "thermal_conductivity": {"method": "Calculated by the harmonic theory of Allen and Feldman, in r²SCAN+rVV10 without spin, by our plane-wave PAW DFT code. That relaxed the cell's atoms again at its volume, to 0.003 eV/Å, and found its force constants by perturbation theory, at 500 eV and the k-point (¼, ¼, ¼). They were interpolated to 4×4×4 wavevectors, with the long-ranged forces of the Born charges. A mode's diffusivity sums its couplings to the others by the heat flux, and we gave that sum's delta function a Gaussian's standard deviation of 2.4 meV, which is four spacings of the lower half of the modes. The modes have Bose–Einstein statistics, and the structure is frozen at every temperature. Anharmonicity, the long free paths of sound waves, any electrons' heat and a film's interfaces are left out.", "known_error": "It failed its check, and can read far too low. For 17 films of silicon nitride, silicon and carbon at room temperature, it gave a median 0.7 of the measured value, and 0.4 to 1.0 for eight in ten. It told them apart no better than one constant does. Hydrogenated silicon came out at a third of the measured value, and a bulk diamond-like carbon at under a tenth. Three carbon films read 0.8 to 1.5 at room temperature, and 0.4 to 0.9 at 100 K.", "cautions": ["Some of these results are doubtful; see the notes after them."], "at_300_k_w_per_m_k": 1.93, "along_x_y_and_z_at_300_k_w_per_m_k": [1.81, 1.96, 2.01], "by_temperature_w_per_m_k": {"100 K": 0.454, "150 K": 0.861, "200 K": 1.27, "250 K": 1.63, "300 K": 1.93, "400 K": 2.36, "500 K": 2.64, "600 K": 2.82}, "notes_on_the_results": {"cautions": ["In this cell, halving or doubling the Gaussian changes the value at 300 K by 11%.", "In this cell, halving or doubling the Gaussian changes the value at 100 K by 35%."]}}, "dielectric_response": {"method": "Perturbation theory in r²SCAN+rVV10 by our DFT code, on a shifted 2×2×2 mesh, with the ions' part from the harmonic modes at Γ. One soft mode can dominate that part in a cell.", "known_error": "These weren't checked against measurements, and defect levels in a quenched cell's gap can inflate them. In 16 cells the electronic constant was a median 7% above that of a method in VASP, and the static one 11%.", "electronic_dielectric_constant": 8.54, "static_dielectric_constant": 13.9, "mean_born_charges_e": {"B": 1.44, "C": -1.96, "H": 0.18, "N": -2.34}}, "run_times": ["r²SCAN+rVV10 relaxation, perturbation theory with a field and Allen–Feldman sums in our DFT code (102 atoms): 378 s on 16 vCPUs (AMD EPYC)."]}